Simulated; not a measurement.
{"formula": "Ba3LaPu2O9", "space_group": "P3m1", "property": "electric field gradients and quadrupole couplings", "method": {"name": "r²SCAN+U (U = 1 eV on Pu)", "program": "dft", "known_error": "In our tests on 74 crystals, none a known magnet or with a U, 83 quadrupole couplings lay typically 10% from the measured ones, but small ones can be far off, and in four salts with nearly degenerate d orbitals Fe's Mössbauer splittings were mostly 1.6 to 3 times too large."}, "notes": ["The gradients are for atoms at rest. Vzz is the tensor's principal value of largest size. A coupling is the size of eQVzz/h, for the isotope's tabulated quadrupole moment Q (Stone, IAEA, INDC(NDS)-0833, 2021). A site's number counts its element's sites in the structure's order.", "Spin–orbit coupling is left out, which can move the gradients at and beside Pu. In our tests it moved some heavy elements' by next to nothing, and Bi's in Bi₂Se₃ by over half.", "The gradients are those of the magnetic state, whose order, uneven filling of the orbitals or slight distortion can give a site a gradient or an asymmetry that the structure's symmetry forbids. Where it makes a site's atoms differ, the largest is given. An NQR line leaves out the hyperfine field of that order, which would split it.", "The remaining notes are on the crystal's structure and ground state.", "r²SCAN+U can choose the wrong magnetic order, or give one to a crystal that really has none.", "With a U, an order of the f orbitals can distort a crystal far more than it really does."], "caution": "Some of these results are doubtful; see the notes after them.", "structure": {"cell": {"a": 6.288, "c": 7.787}, "sites": [["Ba", "1a", 0, 0, 0], ["Ba", "1b", "1/3", "2/3", 0.3396], ["Ba", "1c", "2/3", "1/3", 0.6581], ["La", "1a", 0, 0, 0.5231], ["Pu", "1b", "1/3", "2/3", 0.8675], ["Pu", "1c", "2/3", "1/3", 0.1883], ["O", "3d", 0.1703, 0.8297, 0.7203], ["O", "3d", 0.4905, 0.5095, 0.0375], ["O", "3d", 0.8199, 0.1801, 0.3667]], "relaxed_in": "r²SCAN+U (U = 1 eV on Pu)", "starting_structure": "a calculated one from the Alexandria database"}, "values": {"sites": {"Ba1": {"Vzz_1e21_V_per_m2": -0.3, "asymmetry": 0.0, "isotope": "137Ba", "quadrupole_coupling_size_MHz": 1.68, "highest_NQR_line_MHz": 0.842}, "Ba2": {"Vzz_1e21_V_per_m2": 0.112, "asymmetry": 0.0, "isotope": "137Ba", "quadrupole_coupling_size_MHz": 0.638, "highest_NQR_line_MHz": 0.319}, "Ba3": {"Vzz_1e21_V_per_m2": -2.82, "asymmetry": 0.0, "isotope": "137Ba", "quadrupole_coupling_size_MHz": 16.1, "highest_NQR_line_MHz": 8.05}, "La": {"Vzz_1e21_V_per_m2": 0.28, "asymmetry": 0.0, "Vzz_axis": "along c", "isotope": "139La", "quadrupole_coupling_size_MHz": 1.41, "highest_NQR_line_MHz": 0.301}, "Pu1": {"Vzz_1e21_V_per_m2": null}, "Pu2": {"Vzz_1e21_V_per_m2": null}, "O1": {"Vzz_1e21_V_per_m2": -0.66, "asymmetry": 0.92, "isotope": "17O", "quadrupole_coupling_size_MHz": 0.409, "highest_NQR_line_MHz": 0.11}, "O2": {"Vzz_1e21_V_per_m2": 1.22, "asymmetry": 0.24, "isotope": "17O", "quadrupole_coupling_size_MHz": 0.756, "highest_NQR_line_MHz": 0.224}, "O3": {"Vzz_1e21_V_per_m2": -2.11, "asymmetry": 0.05, "isotope": "17O", "quadrupole_coupling_size_MHz": 1.31, "highest_NQR_line_MHz": 0.391}}}, "ground_state": {"method": "r²SCAN+U", "program": "dft", "energy_above_hull_meV_per_atom": 61, "magnetic_order": "antiferromagnetic"}, "notes_on_the_results": {"notes": ["In 10²¹ V/m², Vzz comes out as +3.15 (asymmetry 0.00) at Pu1 and −21.1 (asymmetry 0.00) at Pu2. That isn't given as a value, since the f shell may be partly filled, and this calculation can't be relied on for which of its orbitals are filled.", "Where the asymmetry is near 1, Vzz's sign and axis say little.", "The remaining notes are on the crystal's structure and ground state.", "The crystal's relaxation began in space group P-3m1 with 15 atoms in the primitive cell, and didn't keep that symmetry.", "The ground state's moments on plutonium are the spins alone, without the orbital moments that spin–orbit coupling brings. The real moments on plutonium, and their order, may be quite different, or they may vanish.", "The electrons with a U may settle in several states, and this is the lowest that a search found in this cell."]}, "run_times": {"this_property": ["r²SCAN+U single point with electric field gradients (30 atoms, 72 k-points, spin-polarised): 41 s on 16 vCPUs (Intel Xeon)."]}}